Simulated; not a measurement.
{"formula": "C7H5BrO2", "space_group": "P2_1/c", "property": "refractive index and optical absorption", "method": {"name": "r²SCAN+rVV10 by independent particles, moved to HSE06's gap, without excitons, local fields, phonons or spin–orbit coupling", "program": "dft", "known_error": "In our tests on three crystals of molecules or rare-gas atoms the refractive index was 6 to 9% too high, partly because their relaxed cells are denser than the measured ones."}, "notes": ["Local fields, which are strong in a molecule or a molecular ion, would lower the index most along its bonds, and can halve the birefringence, though they hardly changed a carbonate's.", "The onsets rest on HSE06's gap, which is too narrow in such crystals, and leave out excitons, which lower a real edge and so take back much of that error, or reverse it. In our two tests, that gap lay 0.3 and 0.4 eV above the measured edge of absorption.", "Coordinates of k are in the reciprocal axes of the conventional cell.", "The remaining notes are on the crystal's structure and ground state.", "In a crystal of molecules, the gap in r²SCAN+rVV10 was typically 35 to 45% narrower than by G₀W₀ in our tests."], "structure": {"cell": {"a": 11.094, "b": 3.833, "c": 16.868, "beta": 118.9}, "sites": [["C", "4e", 0.044, 0.1787, 0.3678], ["C", "4e", 0.1611, 0.07, 0.4537], ["C", "4e", 0.1645, 0.1782, 0.5339], ["C", "4e", 0.2729, 0.6186, 0.959], ["C", "4e", 0.2772, 0.1069, 0.6175], ["C", "4e", 0.3866, 0.6865, 0.0425], ["C", "4e", 0.3892, 0.5747, 0.1216], ["H", "4e", 0.0377, 0.0684, 0.3055], ["H", "4e", 0.0785, 0.1746, 0.0298], ["H", "4e", 0.2051, 0.1421, 0.184], ["H", "4e", 0.4739, 0.6721, 0.5467], ["H", "4e", 0.479, 0.627, 0.1865], ["O", "4e", 0.0429, 0.6142, 0.6365], ["O", "4e", 0.2847, 0.2133, 0.6963], ["Br", "4e", 0.2744, 0.7132, 0.3535]], "relaxed_in": "r²SCAN+rVV10", "starting_structure": "a measured one from the Crystallography Open Database"}, "values": {"refractive_index_at_long_wavelengths": 1.89, "electronic_permittivity": 3.57, "refractive_index_at_589_nm": 1.97, "refractive_index_at_589_nm_by_polarisation": {"along b": 1.78, "at 7° from a": 2.0, "nearly perpendicular to the ab plane": 2.12}, "birefringence_at_long_wavelengths": 0.31, "birefringence_at_589_nm": 0.344, "abbe_number": 12, "onset_of_direct_absorption_at_1_per_μm_eV": 3.26, "onset_above_band_gap_eV": 0.06, "onset_of_direct_absorption_at_10_per_μm_eV": 3.32, "direct_absorption_at_589_nm_per_μm": 0, "efficiency_of_an_ideal_solar_cell_0.5_μm_thick_by_direct_absorption_percent": 2.4}, "ground_state": {"method": "r²SCAN+rVV10", "program": "dft", "energy_above_hull_meV_per_atom": 276, "magnetic_order": "none"}, "notes_on_the_results": {"notes": ["Every transition is moved up by 0.82 eV, which makes the least direct gap 3.26 eV, as in HSE06. The band gap in HSE06 is 3.20 eV, and without phonons nothing is absorbed between the two.", "The transition across r²SCAN+rVV10's least direct gap, at a point near k = (0.11, 0.17, −0.03), is weak: its Kane energy 2|p|²/m is 0.13 eV, as a mean over polarisations. The first transition at that point whose mean Kane energy is 1 eV or more lies 1.30 eV higher. But absorption is strong just above that gap, so the transition across the least direct gap doesn't describe the edge.", "Some polarisation reaches 1 per μm at 3.26 eV, and at 3.35 eV all of them do, a spread of 0.09 eV. The first polarisation lies along b and the last nearly perpendicular to the ab plane, 90° apart.", "Up to 10 eV, the mean ε₂, smoothed by 0.1 eV, has 5 peaks, of which the lowest in energy and the most prominent are 3.0 at 3.5 eV, 3.9 at 4.6 eV, 3.2 at 5.4 eV and 3.9 at 6.5 eV.", "Sunlight (AM1.5G) offers 1.1 mA/cm² above the band gap of 3.20 eV, of which a film 500 nm thick on a mirror, with no reflection at its front, absorbs 0.9 by direct transitions. With only the radiative loss of a perfect absorber with that gap, a film's efficiency would be 2.4%.", "The remaining notes are on the crystal's structure and ground state.", "Its volume ends 8% smaller than in the measured structure from which it began. The calculation leaves out thermal and zero-point expansion."]}, "run_times": {"this_property": ["HSE06 single point with band energies (60 atoms, 18 k-points, bands at 8 k-points): 54 s on 32 vCPUs (Intel Xeon).", "r²SCAN+rVV10 single point with independent-particle optics (60 atoms, 30 k-points, 253 bands, k·p interpolation between the k-points): 28 s on 16 vCPUs (AMD EPYC).", "r²SCAN+rVV10 single point with independent-particle optics (60 atoms, 30 k-points, 1 k-point for the optics, 79 empty bands): 39 s on 16 vCPUs (Intel Xeon).", "Together these used 47 vCPU-minutes."]}}